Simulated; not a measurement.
{"formula": "Ag2In2GeS6", "space_group": "Cc", "property": "surface energy and band edges", "of": {"face": "(1 1 1)", "terminations": ["Ag, with S at 0.50 Å beneath it as cut", "Ag, with Ag at 0.12 Å and 4 S at 0.40 Å beneath it as cut"]}, "method": {"name": "r²SCAN on a slab", "program": "dft"}, "notes": ["The cut breaks 6.8 Ag–S (2.57 to 2.74 Å) and 2.9 In–S (2.50 to 2.52 Å) bonds per nm², for the two new faces together.", "The slab's two sides differ, so its energy and stress are their means, and any pair of numbers is in the order of the terminations.", "The slab is bare and stoichiometric. A learned potential (PET-OMat) chose its cut and starting positions, from which r²SCAN relaxed it, with its middle held.", "The remaining notes are on the crystal's structure and ground state.", "r²SCAN puts Cu's and Ag's filled d levels too high, so such a compound's gap is typically 0.6 to 1.1 eV too narrow, and can close."], "caution": "Some of these results are doubtful; see the notes after them.", "values": {"mean_surface_energy_J_per_m2": null, "ionisation_energy_eV": null, "electron_affinity_eV": null}, "structure": {"cell": {"a": 12.338, "b": 7.255, "c": 12.313, "beta": 109.51}, "sites": [["Ag", "4a", 0, 0.0888, 0], ["Ag", "4a", 0.1991, 0.2845, 0.6499], ["In", "4a", 0.0192, 0.4062, 0.3017], ["In", "4a", 0.3398, 0.0652, 0.9984], ["Ge", "4a", 0.2724, 0.235, 0.2431], ["S", "4a", 0.0085, 0.2613, 0.4812], ["S", "4a", 0.1985, 0.0065, 0.8007], ["S", "4a", 0.2005, 0.2579, 0.0542], ["S", "4a", 0.2207, 0.4841, 0.3175], ["S", "4a", 0.3929, 0.2243, 0.6142], ["S", "4a", 0.4608, 0.2405, 0.2961]], "relaxed_in": "r²SCAN", "starting_structure": "a calculated one from the Materials Project", "slab": {"atoms": 88, "thickness_A": 20.3, "surface_cell": {"a": 7.16, "b": 14.29, "gamma": 90.5}}}, "ground_state": {"method": "r²SCAN", "program": "dft", "energy_above_hull_meV_per_atom": 0, "magnetic_order": "none"}, "notes_on_the_results": {"notes": ["More than 3.5 Å below the face, neighbouring atoms move 0.5 Å against each other as the slab relaxes, so it may no longer be a piece of this crystal. So its figures are unreliable, and none is given as a value.", "The remaining notes are on the crystal's structure and ground state.", "Learned potentials relaxed some other structures of this formula and put them higher, and DFT didn't calculate them, so one may still be lower."], "on_the_method": {"known_error": "None applies, since it gives no value."}}, "run_times": {"this_property": ["The learned potential PET-OMat, first guess at the structure, which DFT may not use (22 atoms): 11 s on 4 vCPUs (AMD EPYC).", "The learned potential PET-OMat, screening and relaxations of candidate slabs, 6 runs (at most 128 atoms): from 59 s (1 face) to 8.8 min (14 faces) on 16 vCPUs, summing to 19 min.", "r²SCAN single point, 33 runs: from 11 s (22 atoms, 56 k-points) to 8.4 min (110 atoms, 32 k-points, cell with vacuum) on 16 vCPUs (AMD EPYC), summing to 83 min.", "r²SCAN single point, 6 runs (22 atoms): from 25 s (3×3×3 k-mesh) to 43 s (30 k-points) on 4 vCPUs (AMD EPYC), summing to 3.5 min.", "r²SCAN relaxation in a fixed cell, 5 runs (cell with vacuum): from 49 s (44 atoms, 6 k-points, 8 steps) to 2.9 min (66 atoms, 15 k-points, 6 steps) on 16 vCPUs (AMD EPYC), summing to 11 min.", "r²SCAN single point with band energies (88 atoms, 8 k-points, bands at 17 k-points, cell with vacuum): 3.1 min on 16 vCPUs (AMD EPYC).", "r²SCAN single point with band energies, 2 runs (22 atoms, bands at 1 k-point): 24 s (15 k-points) and 29 s (36 k-points) on 4 vCPUs (AMD EPYC).", "HSE06 single point (22 atoms, 36 k-points): 38 s on 32 vCPUs (AMD EPYC).", "Together these used 31 vCPU-hours.", "These runs were for 10 cuts of its faces together."]}}